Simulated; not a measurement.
{"formula": "Li2BaCoO4", "space_group": "I-42m", "property": "effective masses", "method": {"name": "r²SCAN+U without spin–orbit coupling or phonons, as the bare bands' conductivity masses, averaged over each edge's carriers at 300 K", "program": "The DFT code and BoltzTraP2 26.3.1"}, "notes": ["A carrier's mass is the harmonic mean over directions.", "The distance to the next band is the least at one k-point, among the states within 0.1 eV of the edge.", "A density-of-states mass is that of one band with both spins which would hold as many carriers.", "The moments are held in their order, which a real crystal may have lost at 300 K. Another order, even of nearly the same energy, can halve or double a heavy mass.", "These masses can depend strongly on the U, and with the same U two codes differed by a quarter in one of our tests. Real carriers in such a crystal may hop as small polarons, which are left out.", "Coordinates of k are in the reciprocal axes of the conventional cell.", "The remaining notes are on the crystal's structure and ground state.", "In our tests on oxides, the gap in r²SCAN with a U missed measured ones by 0.5 eV on average, and was about as often too wide as too narrow.", "r²SCAN+U can choose the wrong magnetic order, or give one to a crystal that really has none."], "caution": "Some of these results are doubtful; see the notes after them.", "structure": {"cell": {"a": 5.397, "c": 7.118}, "sites": [["Li", "4d", 0, 0.5, 0.25], ["Ba", "2a", 0, 0, 0], ["Co", "2b", 0, 0, 0.5], ["O", "8i", 0.1886, 0.1886, 0.3472]], "relaxed_in": "r²SCAN+U (U = 2.3 eV on Co)", "starting_structure": "a calculated one from the Alexandria database"}, "values": {"electron_mass_mₑ": 4.1, "electron_masses_by_direction_mₑ": {"in the ab plane": 4.5, "along c": 3.5}, "electron_density_of_states_mass_mₑ": 2.5, "effective_density_of_conduction_states_at_300_K_per_cm3": 1e+20, "conduction_bottom_at": "zone-boundary point k = (0, 0, 1)", "distance_to_the_next_conduction_band_of_its_spin_eV": 0.03, "distance_to_the_conduction_bottom_of_the_other_spin_eV": 3.03, "hole_mass_mₑ": 3.0, "hole_masses_by_direction_mₑ": {"in the ab plane": 2.7, "along c": 3.8}, "hole_density_of_states_mass_mₑ": 5.5, "effective_density_of_valence_states_at_300_K_per_cm3": 3.2e+20, "valence_top_at": "zone-boundary point k = (0.5, 0.5, 0)", "distance_to_the_next_valence_band_of_its_spin_eV": 0.0, "distance_to_the_valence_top_of_the_other_spin_eV": 0.01}, "ground_state": {"method": "r²SCAN+U", "program": "dft", "energy_above_hull_meV_per_atom": 71, "magnetic_order": "ferromagnetic"}, "notes_on_the_results": {"on_the_method": {"known_error": "We have no test on magnets or on bands as narrow as its electrons', whose masses depend strongly on the functional and the U, and whose real carriers often hop as small polarons."}}, "run_times": {"this_property": ["r²SCAN+U single point with band energies (8 atoms, 8×8×8 k-mesh, bands at 59 k-points, spin-polarised): 41 s on 4 vCPUs (Intel Xeon).", "r²SCAN+U single point with band energies, 4 runs (8 atoms, 8×8×8 k-mesh, spin-polarised): from 15 s (bands at 249 k-points) to 39 s (bands at 320 k-points) on 16 vCPUs (Intel Xeon), summing to 98 s.", "BoltzTraP2, band interpolation and Boltzmann transport (8 atoms, 9 bands, 553 irreducible k-points): 11 s on 4 vCPUs (AMD EPYC).", "Together these used 30 vCPU-minutes."]}}